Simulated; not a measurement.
{"step": "CHOH* → COH* + H*", "face": "RuAl(110)", "about": "Part of a network of reactions for the thermal atomic layer deposition of RuAl on itself. The slab was cut from the crystal at rev-vdW-DF2's lattice (a = 2.993 Å), and is 6.3 Å thick, with its lowest 50% of atoms held and Al and Ru outermost. In rev-vdW-DF2 its surface energy is 42% above that of the lowest face that was tried, (100), at chemical potentials midway between those of the film's equilibria with its two neighbouring solids. In rev-vdW-DF2's tests of this slab with Cl, CO and an adatom, a finer k-mesh than the energies' moved an energy of adsorption by up to 0.007 eV (0.4%), a wider cell (where the site was the same) by 0.01 eV (0.6%), and more held layers by 0.05 eV (2.7%), where the percentages are of those energies' mean size. The clean slab has no moment in rev-vdW-DF2, but r²SCAN+rVV10 has a magnetic state that is 1 meV an atom lower, which isn't used.", "method": "Plane-wave PAW DFT in our DFT code. rev-vdW-DF2 made the structures and vibrations, from starts that learned potentials proposed, and r²SCAN+rVV10, optB88-vdW and RPBE are single points on those structures. optB88-vdW is close kin to rev-vdW-DF2, so their agreement shows little, and RPBE has no dispersion, so it binds large fragments too weakly. A star marks what is adsorbed. Each fragment is alone in its cell on a clean face, where a film that grows is crowded and rough. Energies are electronic, with no zero-point energy unless they say so. The slab is Al32Ru32, with its lowest 32 atoms held, in a cell of 1.01 nm² by 22.5 Å, with a dipole correction. Its k-mesh is 2×2 shifted for structures and 3×3 for energies, which are extrapolated from a Gaussian smearing of 0.2 eV. Each energy had a search for lower electronic states. rev-vdW-DF2's also tested for a magnet, and the other methods have spin only where it found one. Wavenumbers are with the slab held still, so by the reduced mass the stretch of a bond to one of its atoms is too low, by up to about half where that atom is much the lighter. Reactants and products are each at their lowest found, and apart, from runs that aren't among those timed here. Atoms count as bonded within 1.22 times the sum of their covalent radii plus 0.1 Å, and hollows of different stacking aren't told apart.", "search": "The learned potential PET-MAD began 18 scans and 40 guesses with the bonds half made, and refined the lowest, which it also tried at 24 other places. Another learned potential climbed from 32 copies of the lowest tops. DFT tried 2 of the lowest paths, and a lower one may exist. Moves between sites and conformers are taken to be faster than the step. One calculator jumped between all these structures, which is the likely cause of any warning on its trajectory's energy.", "known_errors": ["Against 15 barriers of small molecules on Ru, Rh, Ir and NiAl, derived from measurements (three are those of functionals that match molecular beams, one of them RPBE), the mean absolute error was 0.41 eV (46% of the mean size) in rev-vdW-DF2, 0.50 (55%) in r²SCAN+rVV10, 0.35 (39%) in optB88-vdW and 0.16 (18%) in RPBE. On average rev-vdW-DF2 put the 7 from the gas 0.56 eV (77%) too low, the 5 splittings on the surface 0.29 eV (31%) too low and the 3 recombinations 0.28 eV (22%) too high. In rev-vdW-DF2, 29 differences between them of over 0.2 eV (0.87 on average) were 58% off, and 86% had the right sign. So rev-vdW-DF2 missed our pass mark (0.2 eV and 25%, with differences under 50% off and 85% right in sign). RPBE met it. Trends between faces are barely tested. No measured case had a halogen, a precursor or a large ligand, or was on Mo or a silicide.", "A random 162 steps were searched again on PET-MAD alone, about three times as hard and from another seed. In rev-vdW-DF2 its top was over 0.1 eV lower (about 14% of a typical barrier) in 24, and that much higher in 11. Only 10 of the lower ones were converged saddles that lead to the products, and those were at most 0.5 eV lower.", "As a test of the program alone, VASP made r²SCAN+rVV10 single points on the same structures for 1099 steps of smaller fragments without spin. Its barriers differed from our DFT code's by a mean 0.004 eV (0.6% of their mean size), and by at most 0.03."], "outcome": "The top is a saddle that was converged on DFT's forces, with a negative curvature along its mode. DFT relaxations from its two sides gave the structures before and after it. Those could stop at 0.05 eV/Å, so either may be a shelf and no true minimum. The saddle's mode hardly changes the reacting C–H distance, so it's mainly another motion, such as a turn, a slide or an approach to the slab.", "top_above_the_reactants_eV": {"rev-vdW-DF2": 0.33, "r²SCAN+rVV10": 0.36, "optB88-vdW": 0.37, "RPBE": 0.25, "range": "0.12 eV, 37% of their mean size (0.04 eV without RPBE)"}, "reaction_energy_eV": {"rev-vdW-DF2": -0.7, "r²SCAN+rVV10": -0.82, "optB88-vdW": -0.61, "RPBE": -0.79, "range": "0.21 eV, 29% of their mean size (0.21 eV without RPBE)", "signs": "agree"}, "rates": {"about": "By transition-state theory, at kT/h over the highest in free energy of the top and the two sides, with no tunnelling, diffusion or count of equivalent paths. Where two fragments meet, a constant is per site, and is to be multiplied by both coverages. The adsorbate's atoms vibrate harmonically on a rigid slab, with imaginary modes and those under 50 cm⁻¹ raised to that, which understates the entropy of what is loosely bound.", "°C": [200, 300, 400], "forward": {"rev-vdW-DF2_zero_point_change_to_the_top_eV": -0.05, "rev-vdW-DF2_prefactor_over_the_top_at_300_°C_per_s": "1.5e+13", "log10_rate_constant_per_s": {"rev-vdW-DF2": [10.1, 10.7, 11.1], "r²SCAN+rVV10": [9.9, 10.5, 10.9], "optB88-vdW": [9.7, 10.4, 10.8], "RPBE": [11.0, 11.4, 11.7], "range": [1.3, 1.0, 0.9], "range_without_RPBE": [0.4, 0.3, 0.3]}}, "backward": {"rev-vdW-DF2_zero_point_change_to_the_top_eV": 0.05, "rev-vdW-DF2_prefactor_over_the_top_at_300_°C_per_s": "5.7e+12", "log10_rate_constant_per_s": {"rev-vdW-DF2": [1.2, 3.3, 4.7], "r²SCAN+rVV10": [-0.3, 2.0, 3.6], "optB88-vdW": [1.8, 3.7, 5.1], "RPBE": [1.2, 3.3, 4.7], "range": [2.1, 1.7, 1.5], "range_without_RPBE": [2.1, 1.7, 1.5]}}}, "in_rev-vdW-DF2": {"apart": {"CHOH*": "C to 1 Al and 2 Ru; O to 1 Al", "COH*": "C to 2 Al and 2 Ru", "H*": "H to 2 Ru"}, "along_the_path": {"before": {"eV_against_the_top_on_the_structures_mesh": -0.31, "parting_C1–H2_Å": 1.1, "bonded": "C to 1 Al and 2 Ru; O to 1 Al"}, "top": {"eV_against_the_top_on_the_structures_mesh": 0.0, "parting_C1–H2_Å": 1.14, "bonded": "C to 1 Al and 2 Ru"}, "after": {"eV_against_the_top_on_the_structures_mesh": -1.1, "parting_C1–H2_Å": 2.95, "bonded": "C to 2 Ru; H to 2 Ru"}}, "at_the_top": {"bonds_to_the_slab_Å": {"C1–Ru(s)": [2.0, 2.07], "C1–Al(s)": [2.4]}, "own_bonds_Å": {"C1–H2": 1.14, "C1–O3": 1.42, "O3–H4": 0.98}, "bader_charge_e": -0.51, "bader_charges_e": {"C1": -0.03, "H2": 0.03, "O3": -1.07, "H4": 0.55}, "work_function_eV": {"clean": 4.91, "with_it": 4.82}, "d_band_centre_of_the_bonded_atoms_when_clean_eV": -0.83, "largest_move_of_a_slab_atom_Å": 0.14, "wavenumbers_cm-1": "238i 107 167 268 388 445 546 937 1083 1212 2521 3526", "structure_Å": "C1 0.00 0.00 1.47; H2 -0.25 0.99 1.98; O3 0.82 -0.72 2.38; H4 0.49 -1.64 2.42; Al(s) 1.57 -1.04 -0.03; Ru(s) 0.64 1.39 0.07; Ru(s) -1.10 -0.97 0.10"}}, "run_times": ["a search for a fragment's poses with the learned potential PET-MAD (68 atoms): 174 s on 16 vCPUs (Intel Xeon).", "a search for a step's saddles with the learned potential PET-MAD (68 atoms): 493 s on 16 vCPUs (AMD EPYC).", "rev-vdW-DF2 search for a saddle and its ends in our DFT code, with the learned potential PET-MAD choosing the steps, 2 runs (68 atoms): 409 to 611 s each on 16 vCPUs (AMD EPYC, Intel Xeon).", "rev-vdW-DF2 relaxation of a slab in our DFT code (64 atoms): 22 s on 16 vCPUs (AMD EPYC).", "rev-vdW-DF2 single point on a slab in our DFT code, with a search for lower electronic states, 3 runs (64 to 68 atoms): 40 to 566 s each on 16 vCPUs (Intel Xeon).", "r²SCAN+rVV10 single point on a slab in our DFT code, with a search for lower electronic states, 2 runs (64 to 68 atoms): 60 to 69 s each on 16 vCPUs (AMD EPYC).", "optB88-vdW single point on a slab in our DFT code, with a search for lower electronic states, 2 runs (64 to 68 atoms): 46 to 61 s each on 16 vCPUs (AMD EPYC, Intel Xeon).", "RPBE single point on a slab in our DFT code, with a search for lower electronic states, 2 runs (64 to 68 atoms): 22 to 52 s each on 16 vCPUs (Intel Xeon).", "searches for saddles and their ends with a learned potential, and not DFT (68 atoms): 22 s on one shared H100.", "rev-vdW-DF2 force constants of an adsorbate by finite differences in our DFT code (68 atoms): 275 s on 16 vCPUs (Intel Xeon)."]}